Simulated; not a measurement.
{"formula": "Cs2WBr6", "space_group": "Fm-3m", "property": "band gap", "method": {"name": "HSE06, without phonons or spin–orbit coupling", "program": "dft", "known_error": "In our one test on a magnet of a 4d or 5d metal HSE06's gap was about 2 eV wider than the measured one, and in 44 magnetic insulators of 3d metals it missed by 0.7 eV on average."}, "notes": ["Those differ slightly, which adds to the error of any difference between the runs, and can by itself fail a check.", "Whether the gap is direct is judged in the zone of the magnetic cell, which is twice as large as the crystal's primitive cell and folds its bands.", "Spin–orbit coupling, which is left out, may change this gap.", "An atomic sphere holds only a third to three quarters of a 4d or 5d ion's spin.", "The remaining notes are on the crystal's structure and ground state.", "The magnetic orders were compared without spin–orbit coupling, which is strong on W, and can change which is lowest.", "r²SCAN+U+rVV10 can choose the wrong magnetic order, or give one to a crystal that really has none."], "caution": "The crystal's structure or ground state is in some doubt; see the notes after the results.", "values": {"band_gap_eV": 1.26, "gap_type": "indirect", "least_direct_gap_eV": 1.36, "band_gap_with_spin_orbit_eV": null, "sizes_of_the_largest_moments_within_atomic_spheres_μB": {"W": 1.35}}, "structure": {"cell": {"a": 10.678}, "sites": [["Cs", "8c", 0.25, 0.25, 0.25], ["W", "4a", 0, 0, 0], ["Br", "24e", 0.2397, 0, 0]], "relaxed_in": "r²SCAN+U+rVV10 (U = 3 eV on W)", "starting_structure": "a measured one from the Crystallography Open Database"}, "ground_state": {"method": "r²SCAN+U+rVV10", "program": "dft", "energy_above_hull_meV_per_atom": 0, "band_gap_eV": 1.53, "band_gap_with_spin_orbit_eV": 1.51, "magnetic_order": "antiferromagnetic"}, "notes_on_the_results": {"notes": ["HSE06 with spin–orbit coupling isn't set up here for magnets. The change that the coupling makes in r²SCAN+U+rVV10 would leave a gap of 1.24 eV, but what it does to this partly filled shell there needn't hold in HSE06.", "The remaining notes are on the crystal's structure and ground state.", "The spins lie 7.6 Å or more apart and hardly couple, so they would be paramagnetic at all but the lowest temperatures.", "The gap in r²SCAN+U+rVV10 may be too narrow, but a U on Mo or W can also open a gap in a crystal that is really a metal."]}, "run_times": {"this_property": ["HSE06 single point with band energies (18 atoms, 15 k-points, bands at 5 k-points, spin-polarised): 61 s on 16 vCPUs (AMD EPYC).", "PBEsol+U single point, 2 runs (18 atoms, 4 k-points, spin-polarised): 9 to 11 s each on 4 vCPUs (AMD EPYC).", "PBEsol+U search for the lowest filling of the orbitals (18 atoms, 4 k-points, spin-polarised, light settings): 56 s on 4 vCPUs (AMD EPYC).", "HSE06 single point with band energies (18 atoms, 15 k-points, bands at 5 k-points, spin-polarised): 4.5 min on 32 vCPUs (Intel Xeon).", "Together these used 2.7 vCPU-hours."]}}